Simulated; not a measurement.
{"film": "amorphous HfAl₂O₅", "guest": "Ni", "charge": "0", "method": "Plane-wave PAW DFT in our DFT code, at Γ, in fixed periodic cells with one added atom of the guest. Many starts were proposed by a learned potential, and r²SCAN found every structure here, with a cutoff of 330 eV, coarse grids and a held total spin. Energies are single points at those structures, with a free spin and the program's search for lower electronic states, in r²SCAN, r²SCAN+rVV10 and PBEsol at 570 eV, and in HSE06 and DD-PBE0 at 510 eV. (The cutoffs are smooth, and the program's warnings quote their upper ends, 10% higher.) Another method may prefer another site, spin or path than r²SCAN's. DD-PBE0 is PBE0 with 1/ε∞ of exact exchange, here 0.3. A full shell with a wide gap was tested for a magnetic state only in r²SCAN. There is no spin–orbit coupling, and no thermal or zero-point term. A cell's highest filled and lowest empty Kohn–Sham levels are given where they lie at the guest, shifted for its images, which can put them outside the gap.", "cells": "The film is modelled by 6 periodic cells, with no surface, which were chosen from 8 for a low energy and a wide gap. First the learned potential PET-MAD-S 1.6 quenched them from the melt at a median rate of about 70 K/ps, with springs to keep hot anions from pairing. r²SCAN, in an earlier build of our DFT code, then aged each by keeping whichever of over 100 local disturbances lowered it, and r²SCAN+rVV10 relaxed it to zero stress. This record uses 2 of them.", "check_against_measurements": "This film and charge haven't been checked. In the method's main check, which it missed, singly charged ions' barriers in SiO₂ and As₂Se₃ were about a quarter too low. Six looser comparisons were from 56% too low to 31% too high, and four disputed or doubtful measurements were missed by factors of 2 to 9.", "known_errors": "Cells' barriers scatter by a median 21% of their mean. A missed chain leaves a barrier too high, and a missed site too low. Searched twice as hard from another seed, 11 barriers under 2.8 eV moved by a mean of 7% (37% at worst). Higher ones are usually too high: 11 moved by a mean of 12% (39% at worst), mostly downwards. The RPA, at r²SCAN's structures, differed from 113 full shells' barriers by a mean of 4%, and VASP's r²SCAN from 14 barriers by 1%. In cells four times as large, 9 barriers at charge +1 moved by a mean of 1.4%, and 3 other saddles weren't found again. Real films have rarer and deeper traps, and other defects, than a few small cells do.", "film_alone": {"atoms_in_a_cell": {"Al": 28, "Hf": 14, "O": 70}, "density_g_per_cm3": 5.83, "r²SCAN_permittivity_at_Γ_as_a_median_of_three_cells": {"static": 13.56, "optical": 3.38}, "gap_at_Γ_eV": {"r²SCAN": 4.77, "r²SCAN+rVV10": 4.72, "PBEsol": 4.12, "HSE06": 5.89, "DD-PBE0": 7.15}}, "definitions": "A cell's barrier is the highest top on the lowest chain of hops found that takes the guest from its lowest site to a site at least 10 Å away, and counts from the lowest site. The search, in r²SCAN, pulled the guest from the low sites in many directions, ran elastic bands between some of them, converged the saddles that mattered, and relaxed to both sides of each. The other methods were run only at the first site and r²SCAN's one or two highest tops, so they can miss their own highest. It's that atom's own barrier, with no field and no other defect. The charge is the whole cell's, and the barrier has no correction for its images. The film's strain energy is that of its atoms as they stand, with the guest taken away, over the untouched film. Its lasting change compares the last site with the first, each emptied and relaxed. Two of the film's atoms count as bonded up to 0.33 Å over their covalent radii's sum, unless both are Si, Ge, B or P and they share two or more N, O or C neighbours. A bond is listed as broken or made only if their distance also changes by over 0.5 Å, and a metal's contacts with metals, Si or Ge aren't listed.", "this_charge's_mean_energy_over_the_stablest_at_mid-gap_eV": {"r²SCAN": 0.64, "HSE06": 1.56}, "mean_barrier_eV": {"r²SCAN": 2.69, "r²SCAN+rVV10": 2.73, "PBEsol": 2.59, "HSE06": 2.49, "DD-PBE0": 2.43}, "methods_spread_percent_of_r²SCAN's": 11, "methods_agree_on_the_cells'_order": true, "rates": {"about": "log₁₀ of the rate a second of such a move, from each method's mean barrier, with an assumed prefactor of 10¹³ a second, no field, and the film and the charge unchanged. An error of 0.2 eV is 1.5 powers of ten at 400 °C.", "100 °C": {"r²SCAN": -23.3, "r²SCAN+rVV10": -23.9, "PBEsol": -22.0, "HSE06": -20.6, "DD-PBE0": -19.8, "r²SCAN's_slowest_and_fastest_cells": [-33.8, -12.8]}, "400 °C": {"r²SCAN": -7.1, "r²SCAN+rVV10": -7.4, "PBEsol": -6.4, "HSE06": -5.6, "DD-PBE0": -5.2, "r²SCAN's_slowest_and_fastest_cells": [-13.0, -1.3]}}, "by_cell": {"cell 1": {"search": "11 paths that a learned potential proposed, 402 pulls and 16 bands met 173 sites and 55 converged saddles, in 12,736 force calls, of which the last 3,838 gained little or nothing.", "barrier_eV": {"r²SCAN": 1.91, "r²SCAN+rVV10": 1.93, "PBEsol": 1.71, "HSE06": 1.76, "DD-PBE0": 1.71}, "r²SCAN": {"lowest_site": {"film's_bonds_changed": {"broken": {"Al–O": 7, "Hf–O": 3}, "made": {"Al–O": 3, "Hf–O": 3}}, "neighbours_Å": "O 1.81, O 1.92, Al 2.57", "guest's_Bader_charge_e": 0.03, "cell's_moment_μB": 0, "highest_filled_level": {"over_the_film's_valence_edge_eV": 2.48, "share_on_the_guest": 0.88}, "film's_strain_energy_eV": 1.29, "atoms_within_3.6_Å_of_the_guest_xyz": "O 1.70 -0.34 -0.53; O -1.76 0.60 0.48; Al -1.74 -0.68 1.74; Al -0.51 -2.51 0.30; Hf 2.42 -1.21 1.09; O 0.13 2.89 0.82; Al -1.58 2.54 0.57; Al 2.37 0.68 -1.84; O -0.34 -2.62 -1.59; O -0.68 -0.12 3.08; O -2.36 -2.12 -0.02; O -0.91 -2.27 2.03; O 1.33 -2.89 0.57; O 2.00 2.34 -1.14; O 0.99 1.11 -2.96; Al -3.11 0.86 -0.81; O -2.05 2.36 -1.16; O -2.62 -0.26 -2.11; Al -2.11 -1.93 -1.89; Al 1.84 2.95 0.50"}, "highest_top": {"distance_from_the_lowest_site_Å": 8.2, "film's_bonds_changed_since_then": {"broken": {"Al–O": 2, "Hf–O": 1}, "made": {"Al–O": 2, "Hf–O": 1}}, "neighbours_Å": "O 1.87, O 2.25, O 2.40, O 2.47, Al 2.77", "guest's_Bader_charge_e": 0.11, "cell's_moment_μB": 0.0, "guest's_Hirshfeld_moment_μB": 0.28, "highest_filled_level": {"over_the_film's_valence_edge_eV": 3.59, "share_on_the_guest": 0.82}, "film's_strain_energy_eV": 0.71, "atoms_within_3.6_Å_of_the_guest_xyz": "O -1.39 -0.63 1.08; O 2.13 0.72 -0.01; O 0.60 -0.06 -2.33; O -1.59 1.67 -0.88; Al -2.50 0.14 -0.34; Al 2.16 -0.24 -1.48; Al -0.63 -2.25 1.33; O -0.51 -2.60 -0.64; Al -0.36 -1.67 -2.18; O -0.91 2.18 1.82; Al -0.96 2.88 0.23; Al -1.99 0.67 2.26; O 2.16 -1.95 -1.08; O 0.65 3.00 -0.46; Al 2.18 2.59 0.43; O 1.01 -3.07 1.36; Al 1.17 -3.31 -0.43; O -3.19 1.20 1.02"}, "hops": [{"top_eV": 1.81, "neighbours_at_the_top_Å": "O 1.83, O 2.06, O 2.25, Hf 2.37, Hf 2.95", "next_site_eV": 0.9, "neighbours_there_Å": "O 1.83, O 1.92, Hf 2.40", "guest_moves_Å": 3.9, "film's_largest_move_Å": 1.4, "lesser_sites_passed": 2}, {"top_eV": 1.41, "neighbours_at_the_top_Å": "O 1.82, O 2.20, O 2.21", "next_site_eV": 0.65, "neighbours_there_Å": "O 1.85, O 1.93, Al 2.97", "guest_moves_Å": 2.5, "film's_largest_move_Å": 1.1, "lesser_sites_passed": 4}, {"top_eV": 1.85, "neighbours_at_the_top_Å": "O 1.86, O 2.00, Al 2.35, Hf 2.45, O 2.46, Al 2.91", "next_site_eV": 1.36, "neighbours_there_Å": "O 1.77, O 1.83, Al 2.18, O 2.25", "guest_moves_Å": 2.5, "film's_largest_move_Å": 0.8, "lesser_sites_passed": 1}, {"top_eV": 1.78, "neighbours_at_the_top_Å": "O 1.86, O 2.01, O 2.19, O 2.26, Hf 2.33", "next_site_eV": 1.03, "neighbours_there_Å": "O 1.80, O 1.82", "guest_moves_Å": 2.1, "film's_largest_move_Å": 0.7, "lesser_sites_passed": 1}, {"top_eV": 1.91, "neighbours_at_the_top_Å": "O 1.87, O 2.25, O 2.40, O 2.47, Al 2.77", "next_site_eV": 1.15, "neighbours_there_Å": "O 1.90, O 1.93", "guest_moves_Å": 2.3, "film's_largest_move_Å": 0.4, "lesser_sites_passed": 1}, {"top_eV": 1.81, "neighbours_at_the_top_Å": "O 1.96, O 2.35, Al 2.41, O 2.44", "next_site_eV": 1.57, "neighbours_there_Å": "O 1.87, O 2.01, O 2.25", "guest_moves_Å": 2.3, "film's_largest_move_Å": 0.2, "lesser_sites_passed": 1}], "film's_bonds_changed_at_the_end": {"broken": {"Al–O": 2, "Hf–O": 1}, "made": {"Al–O": 1, "Hf–O": 1}}, "lasting_change_in_the_film_eV": -0.25}}, "cell 2": {"search": "6 paths that a learned potential proposed, 1187 pulls and 31 bands met 439 sites and 89 converged saddles, in 36,019 force calls, of which the last 9,576 gained little or nothing. It had gone on from a lower site that was found after it first ended.", "barrier_eV": {"r²SCAN": 3.47, "r²SCAN+rVV10": 3.54, "PBEsol": 3.47, "HSE06": 3.22, "DD-PBE0": 3.15}, "r²SCAN": {"lowest_site": {"film's_bonds_changed": {"broken": {"Al–O": 10, "Hf–O": 10}, "made": {"Al–O": 12, "Hf–O": 8}}, "neighbours_Å": "O 1.83, O 1.88, O 2.17, Hf 2.63, Hf 2.71", "guest's_Bader_charge_e": 0.18, "cell's_moment_μB": 0, "highest_filled_level": {"over_the_film's_valence_edge_eV": 1.97, "share_on_the_guest": 0.75}, "lowest_empty_level": {"over_the_film's_valence_edge_eV": 4.36, "share_on_the_guest": 0.33}, "film's_strain_energy_eV": 1.36, "atoms_within_3.6_Å_of_the_guest_xyz": "O -0.12 -1.74 0.55; O 0.35 1.54 -1.01; O 1.18 1.17 1.40; Hf 0.89 -0.23 -2.46; Hf -2.63 0.46 0.50; Hf -1.48 -2.35 -0.94; O -1.65 2.33 0.81; O 0.03 -2.01 -2.34; Al -1.03 2.83 -0.75; Hf 1.75 2.71 0.29; O -2.91 -1.53 0.36; O -2.28 -0.19 2.41; O 2.35 -1.61 -1.71; Hf 1.16 -2.52 1.97; O 2.53 -1.13 2.01; Al 0.97 1.43 3.11; O -0.82 0.56 -3.43"}, "highest_top": {"distance_from_the_lowest_site_Å": 8.6, "film's_bonds_changed_since_then": {"broken": {"Al–O": 7, "Hf–O": 3}, "made": {"Al–O": 4, "Hf–O": 3}}, "neighbours_Å": "O 1.86, O 2.02, Al 2.16, O 2.24, O 2.40", "guest's_Bader_charge_e": 0.0, "cell's_moment_μB": 0, "highest_filled_level": {"over_the_film's_valence_edge_eV": 4.01, "share_on_the_guest": 0.8}, "film's_strain_energy_eV": 1.42, "atoms_within_3.6_Å_of_the_guest_xyz": "O -1.24 -1.27 0.55; O 0.51 0.12 -1.95; Al 0.96 -1.60 -1.09; O -0.81 1.74 1.16; Al -1.80 0.15 1.52; O 1.73 1.65 -0.18; Al 0.68 2.61 0.76; Al 1.70 1.38 -1.91; O 2.03 -1.26 2.11; O 2.68 -1.29 -1.14; O 0.84 -3.10 -0.08; O -0.90 -0.14 3.09; O -3.04 1.17 0.44; Al -2.10 -2.75 0.30; O 0.35 -2.28 -2.65; Al 0.72 -0.87 3.33; O -2.50 -0.02 -2.50; Al 1.25 -2.88 1.63; Hf -0.68 -0.62 -3.42"}, "hops": [{"top_eV": 1.65, "top_is": "the highest point of a pull or a band, as no saddle converged", "neighbours_at_the_top_Å": "O 1.90, O 2.09, O 2.22, O 2.28, Hf 2.31", "next_site_eV": 0.0, "neighbours_there_Å": "O 1.85, O 1.88, O 2.13, Hf 2.62", "guest_moves_Å": 0.0, "film's_largest_move_Å": 0.7, "lesser_sites_passed": 1}, {"top_eV": 1.48, "neighbours_at_the_top_Å": "O 1.82, O 2.05, O 2.11, Hf 2.53", "next_site_eV": 0.65, "neighbours_there_Å": "O 1.80, O 1.83, O 2.44, Hf 2.68", "guest_moves_Å": 0.6, "film's_largest_move_Å": 2.2, "lesser_sites_passed": 2}, {"top_eV": 2.88, "top_is": "the highest point of a pull or a band, as no saddle converged", "neighbours_at_the_top_Å": "O 2.02, O 2.18, Hf 2.39, O 2.43, O 2.48, Hf 2.78", "next_site_eV": 0.44, "neighbours_there_Å": "O 1.83, O 1.94, O 2.20, Hf 2.48", "guest_moves_Å": 3.4, "film's_largest_move_Å": 2.0, "lesser_sites_passed": 6}, {"top_eV": 2.87, "top_is": "the highest point of a pull or a band, as no saddle converged", "neighbours_at_the_top_Å": "O 1.94, O 1.99, O 2.00, Hf 2.32, Al 2.74", "next_site_eV": 1.43, "neighbours_there_Å": "O 1.81, O 1.88, O 2.44, Hf 2.91", "guest_moves_Å": 1.0, "film's_largest_move_Å": 2.6, "lesser_sites_passed": 3}, {"top_eV": 2.04, "neighbours_at_the_top_Å": "O 1.91, O 2.10, Al 2.36", "next_site_eV": 0.95, "neighbours_there_Å": "O 1.87, O 1.88, Al 2.44, Al 2.77", "guest_moves_Å": 4.5, "film's_largest_move_Å": 0.7, "lesser_sites_passed": 4}, {"top_eV": 3.47, "neighbours_at_the_top_Å": "O 1.86, O 2.02, Al 2.16, O 2.24, O 2.40", "next_site_eV": 1.98, "neighbours_there_Å": "O 1.81, O 1.92, O 2.37, O 2.47, Hf 2.52", "guest_moves_Å": 4.5, "film's_largest_move_Å": 0.4, "lesser_sites_passed": 2}], "film's_bonds_changed_at_the_end": {"broken": {"Al–O": 6, "Hf–O": 3}, "made": {"Al–O": 4, "Hf–O": 3}}, "lasting_change_in_the_film_eV": -0.48}}}, "doubts": ["Some of these results are doubtful; see the notes after them."], "notes_on_the_results": {"doubts": ["At the highest top in cell 1, the state in HSE06 and DD-PBE0 has opposite spins on different atoms, but the structure was found without spin.", "At the lowest site in cell 2, the state in DD-PBE0 has opposite spins on different atoms, but the structure was found without spin."]}, "run_times": ["further relaxations at one charge, in r²SCAN at the searches' cutoff, in our DFT code, 2 runs (113 atoms): 73 to 84 s each on one H100.", "a stretch of the search for hops, in r²SCAN at the searches' cutoff, in our DFT code, 6 runs (113 atoms): 413 to 2,188 s each on one H100.", "searches for saddles and their ends with a learned potential, and not DFT, 4 runs (113 atoms): 173 to 381 s each on one shared H100.", "saddles from proposed paths, in r²SCAN at the searches' cutoff, in our DFT code, 2 runs (113 atoms): 136 to 186 s each on one H100.", "bands that could complete a lower chain, in r²SCAN at the searches' cutoff, in our DFT code, 3 runs (113 atoms): 35 to 63 s each on one H100.", "single points in r²SCAN, with the search for lower states, in our DFT code, 9 runs (112 to 113 atoms): 67 to 1,722 s each on 8 vCPUs (AMD EPYC 9755).", "single points in r²SCAN, then r²SCAN+rVV10, then PBEsol, with the search for lower states, in our DFT code, 5 runs (113 atoms): 507 to 636 s each on 8 vCPUs (AMD EPYC 9755).", "single points in HSE06, then DD-PBE0, with the search for lower states, in our DFT code, 5 runs (113 atoms): 37 to 66 s each on one H100.", "relaxations of the film with the guest taken out, in r²SCAN at the searches' cutoff, in our DFT code, 3 runs (112 atoms): 125 to 188 s each on 4 vCPUs (AMD EPYC 9755)."]}